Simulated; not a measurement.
{"formula": "AgInHfS3", "space_group": "Cmcm", "property": "spin–orbit splittings at the band edges", "method": {"name": "r²SCAN with spin–orbit coupling", "program": "dft", "known_error": "In our tests on 11 semiconductors with no atom heavier than tellurium, r²SCAN's split-off energies were typically 5% under the measured ones (in Carrier and Wei, arXiv:cond-mat/0403409), while its gaps are usually too narrow, and its spin splittings have had only one test against measurement (Sakano et al., arXiv:1205.3005)."}, "notes": ["The bands, and so the gap, were made self-consistent with spin–orbit coupling, with no atom moved.", "The crystal has an inversion, which with time reversal keeps every level twofold, so no band's spins are split.", "Coordinates of k are in the reciprocal axes of the conventional cell.", "The remaining notes are on the crystal's structure and ground state.", "r²SCAN puts Cu's and Ag's filled d levels too high, so such a compound's gap is typically 0.6 to 1.1 eV too narrow, and can close."], "values": {"r²SCAN_gap_without_the_coupling_eV": 1.01, "r²SCAN_gap_with_the_coupling_eV": 1.0, "valence_top_at": "zone-boundary point k = (0.5, 0.5, 0)", "conduction_bottom_at": "near k = (0.5, 0.5, 0.42)", "valence_spin_splitting_meV": 0, "valence_spin_splitting_coefficient_α_eV_Å": 0, "conduction_spin_splitting_meV": 0, "conduction_spin_splitting_coefficient_α_eV_Å": 0}, "structure": {"cell": {"a": 3.645, "b": 15.316, "c": 10.019}, "sites": [["Ag", "4c", 0, 0.3082, 0.25], ["In", "4c", 0, 0.6674, 0.25], ["Hf", "4a", 0, 0, 0], ["S", "4c", 0, 0.0406, 0.25], ["S", "8f", 0, 0.3871, 0.032]], "relaxed_in": "r²SCAN", "starting_structure": "a calculated one from the Open Quantum Materials Database"}, "ground_state": {"method": "r²SCAN", "program": "dft", "energy_above_hull_meV_per_atom": 71, "magnetic_order": "none"}, "notes_on_the_results": {"notes": ["Without the coupling, neither edge is a threefold level that lies clear of the other bands, so no split-off energy is given."]}, "run_times": {"this_property": ["r²SCAN+SOC single point with band energies (12 atoms, 40 k-points, with a search for the band edges over many further k-points): 16 s on 16 vCPUs (AMD EPYC)."]}}